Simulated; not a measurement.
{"formula": "Ba2Mg4Sn3Sb", "space_group": "P-4m2", "property": "Bader charges", "method": {"name": "r²SCAN, with Bader's analysis of the density", "program": "our DFT code", "known_error": "In our tests on over 100 crystals, our DFT code's and VASP's mean charges of an element differed by 0.01 e in the median, and by about 0.3 e at most, in perchlorates, where our DFT code's match a calculation with all the electrons."}, "notes": ["Sites are numbered by element in the order of the structure's list, and are given only where an element's atoms differ by 0.05 e or more.", "A Bader charge is not an oxidation state: in a salt it's usually smaller, and in an alloy it also counts how the atoms share the space.", "Our own script averages the atoms' charges, and gives any maximum of the density on a bond between two like atoms of a non-metal or metalloid to those atoms.", "Electrons between the atoms, as in an electride, count as an atom's unless the density has a maximum there.", "The values leave out spin–orbit coupling."], "values": {"mean_charges_e": {"Ba": 1.26, "Mg": 1.45, "Sn": -2.26, "Sb": -1.55}, "charges_of_unlike_sites_e": {"Sn1": -1.43, "Sn2": -2.67}, "mean_basin_volumes_Å3": {"Ba": 30.2, "Mg": 8.4, "Sn": 52.3, "Sb": 43.5}}, "structure": {"cell": {"a": 4.973, "c": 11.91}, "sites": [["Ba", "2g", 0, 0.5, 0.2531], ["Mg", "1a", 0, 0, 0], ["Mg", "1b", 0.5, 0.5, 0], ["Mg", "2g", 0, 0.5, 0.6301], ["Sn", "1c", 0.5, 0.5, 0.5], ["Sn", "2g", 0, 0.5, 0.865], ["Sb", "1d", 0, 0, 0.5]], "relaxed_in": "r²SCAN", "starting_structure": "a calculated one from the Alexandria database"}, "ground_state": {"method": "r²SCAN", "program": "our DFT code", "energy_above_hull_meV_per_atom": 67, "magnetic_order": "none"}, "run_times": {"this_property": ["Our DFT code, r²SCAN single point with Bader charges (10 atoms, 294 k-points): 42 s on 4 vCPUs (AMD EPYC)."]}}